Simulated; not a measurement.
{"formula": "CsYMnS3", "space_group": "Cmcm", "property": "altermagnetism and spin splitting", "method": {"name": "r²SCAN+rVV10", "program": "dft", "known_error": "Its classing of a given order agreed with a second analysis for all 137 antiferromagnets in our tests, so it is as sure as the calculated order and structure."}, "notes": ["In the calculated order, spins are opposed in all of the Mn–Mn pairs at 4.03 Å and in none at 5.47 Å. The real crystal's pattern can be another.", "The remaining notes are on the crystal's structure and ground state.", "Without a U, the gap in r²SCAN+rVV10 of a compound with moments on an open d shell can be several times too narrow.", "r²SCAN+rVV10 can choose the wrong magnetic order, or give one to a crystal that really has none."], "structure": {"cell": {"a": 4.026, "b": 15.242, "c": 10.645}, "sites": [["Cs", "4c", 0, 0.2628, 0.25], ["Y", "4a", 0, 0, 0], ["Mn", "4c", 0, 0.5409, 0.25], ["S", "4c", 0, 0.9518, 0.25], ["S", "8f", 0, 0.3837, 0.5573]], "relaxed_in": "r²SCAN+rVV10", "starting_structure": "a calculated one, made by putting other elements into a structure from the Materials Project or the Crystallography Open Database and relaxing it with the learned potential PET-OMat"}, "values": {"is_altermagnet": false, "largest_spin_moment_within_a_sphere_μB": 4.0}, "ground_state": {"method": "r²SCAN+rVV10", "program": "dft", "energy_above_hull_meV_per_atom": 0, "magnetic_order": "antiferromagnetic"}, "notes_on_the_results": {"notes": ["It isn't an altermagnet, since a translation takes one spin's atoms to the other's, which makes the two spins' bands the same at every k-point. None of the orders that were searched is one."]}}